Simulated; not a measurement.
{"formula": "BaPuN2", "space_group": "P6_3/mmc", "property": "orbital make-up of the electronic states", "method": {"name": "r²SCAN, with Löwdin's projections of the states", "program": "our DFT code", "known_error": "In our tests on 61 crystals, our DFT code and VASP agreed within 0.05 eV on a centre and 1 point on a share nine times in ten, but another choice of orbitals often changes a share by 10 to 60% of itself, and typically moves a centre by 0.1 eV, or by 0.3 for an early metal's d and 0.7 for a metal's p."}, "notes": ["Our DFT code projects the states on free atoms' orbitals, made orthogonal by Löwdin's method, and our own script averages over energy, so counts and shares are approximate.", "A shell's centre is the mean energy of the middle 80% of its filled states, over all its element's atoms, and its marks are the means around their 10% and 90% points. Its count includes its share of the bonds, so a formally empty shell has one too.", "What a shell has below the lowest energy that is counted, as in the 2s bands of N, O and F, is left out, so its count can be short.", "Energies are from the Fermi level, and states are counted down to −12 eV, or −17 for Ba 5p. A shell may have gaps between its marks, so its centre is a mean and needn't be a level. Weight in a distant band can pull a mark far out, and the centre too.", "In reality the 5f states of Pu are much changed by spin–orbit coupling and by correlation, which are left out, so their figures are only a rough guide.", "Densities of states are of both spins, and are converged to about 5%, except beside narrow peaks and in dips. Those at the Fermi level are averaged over about 0.1 eV, so beside a steep edge they take in its tail.", "The rest of the states lies in shells that aren't named, such as most elements' outer s, or in no orbital, as between the atoms. Most metals' empty p shells aren't projected on, so their neighbours' counts and shares take in part of that weight.", "The empty d shell of Ba is projected on for the shares, and not for the counts.", "The d shells of Ba and Pu are wide enough to take in part of the neighbours' states, so their weight in the filled states and at the Fermi level can be too high.", "These states are calculated without spin–orbit coupling, which would split Ba 5p.", "The remaining notes are on the crystal's structure and ground state.", "A partly filled 5f shell has several states in r²SCAN, and a calculation can end in one that is up to 0.1 eV per atom above the lowest, with another gap and another ranking of the magnetic orders. In our tests, r²SCAN's volumes for metals with moments on plutonium ran from 6% too small to 10% too large.", "The ground state's moments on plutonium are the spins alone, without the orbital moments that spin–orbit coupling brings. The real moments on plutonium, and their order, may be quite different, and in many such metals they vanish.", "DFT can miss strong correlation in the 5f bands of plutonium, so the real states at the Fermi level may be quite different.", "r²SCAN can give a metal moments that are too large, or that the real one lacks, and can choose the wrong order."], "caution": "The crystal's structure or ground state is in some doubt; see the notes after the results.", "values": {"filled_shells": {"Ba 5p": {"electrons_per_atom": 5.9, "centre_eV": -13.26, "lower_mark_eV": -14.7, "upper_mark_eV": -11.7}, "Pu 6d": {"electrons_per_atom": 1.7, "centre_eV": -2.67, "lower_mark_eV": -4.4, "upper_mark_eV": -1.2}, "Pu 5f": {"electrons_per_atom": 5.0, "centre_eV": -1.23, "lower_mark_eV": -2.5, "upper_mark_eV": -0.4}, "N 2p": {"electrons_per_atom": 4.1, "centre_eV": -2.32, "lower_mark_eV": -3.4, "upper_mark_eV": -1.1}}, "states_at_the_fermi_level_per_eV_per_atom": 0.031, "mean_states_per_eV_per_atom_in_ranges_from_the_fermi_level": {"−1.5 to 0 eV": 0.81, "−0.3 to 0 eV": 0.28, "0 to 0.3 eV": 0.047, "0 to 1.5 eV": 0.56}, "shares_at_the_fermi_level_percent": {"Pu 5f": 54, "Ba 5d": 16, "N 2p": 16, "Pu 6d": 9, "the rest": 4}, "states_at_the_fermi_level_per_eV_per_atom_of_its_element": {"Ba 5d": 0.02, "Pu 6d": 0.012, "Pu 5f": 0.067, "N 2p": 0.01}}, "structure": {"cell": {"a": 3.621, "c": 12.55}, "sites": [["Ba", "2c", "1/3", "2/3", 0.25], ["Pu", "2a", 0, 0, 0], ["N", "4f", "1/3", "2/3", 0.5932]], "relaxed_in": "r²SCAN", "starting_structure": "a calculated one, made by putting other elements into a structure from the Materials Project or the Crystallography Open Database and relaxing it with the learned potential PET-OMat"}, "ground_state": {"method": "r²SCAN", "program": "our DFT code", "energy_above_hull_meV_per_atom": 0, "magnetic_order": "ferromagnetic"}, "notes_on_the_results": {"notes": ["Within 1.5 eV of the Fermi level the density of states, per eV and atom and averaged over about 0.1 eV, is highest (1.43) at −0.60 eV. It stays above half of that from −1.08 to −0.38 eV. Within 1.5 eV of the Fermi level it is lowest (0.024) at +0.05 eV.", "The remaining notes are on the crystal's structure and ground state.", "The ground state's bands, in r²SCAN, touch or overlap only slightly, and that functional can close a real gap."]}, "run_times": {"this_property": ["Our DFT code, r²SCAN single point with density of states, 2 runs (8 atoms, 363 k-points, 2,646-point k-mesh for the density of states, spin-polarised): 25 to 39 s each on 16 vCPUs (Intel Xeon).", "Of these, the runs added for the analysis of the shells (methods run: r²SCAN) used 6.7 vCPU-minutes.", "Of these, the runs added for the analysis of the Fermi level (methods run: r²SCAN) used 10 vCPU-minutes.", "A calculation may also rest on runs that weren't added for it."]}}